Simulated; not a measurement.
{"formula": "ScAg2", "space_group": "I4/mmm", "property": "relaxed structure and ground state", "method": {"name": "AM05", "program": "VASP 6.6.1", "in_general": "The crystal is relaxed with density functional theory in VASP, a plane-wave PAW code, using AM05, a GGA functional, with spin. DFT starts from a learned potential's guess (PET-MAD or PET-OMat) where that lies near the starting structure, and from the starting structure too where the guess goes far. A few collinear magnetic orders are tried wherever a moment survives, and the relaxation keeps the starting symmetry unless such an order lowers it. All this is at 0 K, for perfectly ordered crystals, without zero-point energy, spin–orbit coupling, a Hubbard U or long-range dispersion forces. VASP gives the energies, forces and stresses, and our own optimiser moves the atoms and the cell, with the stress corrected for the finite cutoff."}, "values": {"volume_Å3_per_atom": 18.04, "density_g_per_cm3": 8.0, "formation_energy_eV_per_atom": -0.326, "band_gap_eV": 0.0, "magnetic_order": "none"}, "structure": {"cell": {"a": 3.501, "c": 8.831}, "sites": [["Sc", "2a", 0, 0, 0], ["Ag", "4e", 0, 0, 0.3331]], "relaxed_in": "AM05", "starting_structure": "a calculated one from the Materials Project", "before_relaxation": {"space_group": "I4/mmm", "cell": {"a": 3.538, "c": 8.926}, "sites": [["Sc", "2a", 0, 0, 0], ["Ag", "4e", 0, 0, 0.3334]]}}, "notes_on_the_results": {"notes": ["Relaxed ScAg₂: space group I4/mmm, 3 atoms in the primitive cell, 18.04 Å³ per atom, 8.00 g/cm³", "Neighbours: Sc has 10 Ag (8 at 2.88 and 2 at 2.94 Å) and 4 Sc at 3.50 Å. Ag has 5 Ag (4 at 2.88 and 1 at 2.95 Å) and 5 Sc (4 at 2.88 and 1 at 2.94 Å).", "Formation energy: −0.326 eV per atom, from hcp Sc (space group P6_3/mmc) and fcc Ag (space group Fm-3m).", "Magnetism: no moments. No lower state came from starting with parallel spins.", "Band gap (AM05): none, so it is a metal. The density of states at the Fermi level, averaged over about 0.1 eV, is 0.39 per eV per atom."]}, "run_times": {"this_calculation": ["VASP, AM05 single point, 3 runs (3 atoms, light settings): from 18 s (512 k-points) to 34 s (512 k-points, spin-polarised) on 16 vCPUs, summing to 74 s.", "The learned potential PET-OMat, finite-difference Hessian to precondition DFT's relaxation, 2 runs (3 atoms): 8 to 10 s each on 4 vCPUs.", "VASP, AM05 relaxation, 2 runs (3 atoms, 3 steps): 39 s (400 k-points) and 1.7 min (2,025 k-points) on 16 vCPUs.", "VASP, AM05 single point with band energies (3 atoms, 864 k-points, bands at 184 k-points): 46 s on 16 vCPUs (AMD EPYC).", "Together these used 71 vCPU-minutes."]}}